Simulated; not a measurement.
{"material": "Tl(0001) on Pd₂Si(11−21) (Fe₂P structure)", "family": "metal films on silicides and a germanide", "design": {"metal": "Tl(0001)", "substrate": "Pd2Si(11-21)"}, "interface": "Tl(0001) on Pd₂Si(11−21) (Fe₂P structure)", "metal_structure": "hcp", "model": "A clean film on a clean face, at 0 K. It is strained to a common cell with at least six of its atoms to a layer, and never to a smaller one or a multiple of that, even where the two lattices match, so it usually meets the face at many different sites. The work of adhesion is the work to part them, or twice the metal's surface energy if that is less. The contact angle follows from it by the Young–Dupré equation.", "method": "r²SCAN+rVV10 with PAW at 450 eV, in the DFT code. The learned potential PET-MAD searched for the face's reconstruction and the film's placing, and DFT relaxed the lowest that it found, with the ceramic's lower half held and the film's outer layers rigid. There is no dipole correction. Each material's crystal and surface energy, and an insulator's band edges, were calculated once beforehand, and aren't among this design's timed runs.", "check_against_measurements": {"summary": "No measurement of wetting was found for these crystals, so the values are unchecked. On insulating oxides and halides, the same method's changes were 0.73 J/m² off, against 0.84 for predicting none.", "properties": {}}, "work_of_adhesion_J_per_m2": 0.94, "work_to_part_J_per_m2": 1.49, "work_to_part_before_sides_relax_J_per_m2": 1.7, "work_to_part_by_PET_MAD_J_per_m2": 1.25, "given_back_as_sides_relax_J_per_m2": {"film": 0.12, "ceramic": 0.08}, "contact_angle_degrees": 0, "metal_surface_energy_J_per_m2": 0.47, "ceramic_surface_energy_mean_of_both_faces_J_per_m2": 1.76, "first_layer_above_highest_ceramic_atom_angstrom": 2.1, "first_layer_to_nearest_ceramic_atom": {"Tl–Si": {"least_angstrom": 2.89, "mean_angstrom": 3.17, "film_atoms": 10, "film_atoms_near_the_least": 7, "near_means_within_angstrom": 0.35}, "Tl–Pd": {"least_angstrom": 2.79, "mean_angstrom": 2.95, "film_atoms": 10, "film_atoms_near_the_least": 8, "near_means_within_angstrom": 0.35}}, "in_the_top_angstrom_of_a_cell_of_the_bare_face": "3 Si and 6 Pd", "area_angstrom2": 106.2, "film_principal_strains": [0.0551, -0.045], "angle_as_laid_between_film_shortest_in_plane_bond_and_face_shortest_repeat_degrees": 0.0, "k_mesh": [4, 2, 1], "crystals": ["Pd₂Si is indexed in P-62m, with a = 6.460 Å, c = 3.479 Å, as DFT relaxed it. It started from the Crystallography Open Database's entry 9017376, which PET-MAD relaxed first."], "structure_relaxed_by_PET_MAD": {"cell_angstrom": [[-1.195, 7.239, 0.0], [-14.675, 0.0, 0.0], [0.0, 0.0, 29.945]], "elements": ["Si", "Si", "Pd", "Pd", "Pd", "Pd", "Pd", "Pd", "Pd", "Pd", "Pd", "Pd", "Pd", "Pd", "Si", "Si", "Si", "Si", "Si", "Si", "Pd", "Pd", "Pd", "Pd", "Pd", "Pd", "Pd", "Pd", "Pd", "Pd", "Pd", "Pd", "Si", "Si", "Si", "Si", "Si", "Si", "Pd", "Pd", "Pd", "Pd", "Pd", "Pd", "Pd", "Pd", "Pd", "Pd", "Pd", "Pd", "Si", "Si", "Si", "Si", "Si", "Si", "Pd", "Pd", "Pd", "Pd", "Pd", "Pd", "Pd", "Pd", "Pd", "Pd", "Pd", "Pd", "Si", "Si", "Si", "Si", "Tl", "Tl", "Tl", "Tl", "Tl", "Tl", "Tl", "Tl", "Tl", "Tl", "Tl", "Tl", "Tl", "Tl", "Tl", "Tl", "Tl", "Tl", "Tl", "Tl", "Tl", "Tl", "Tl", "Tl", "Tl", "Tl", "Tl", "Tl", "Tl", "Tl", "Tl", "Tl", "Tl", "Tl", "Tl", "Tl", "Tl", "Tl", "Tl", "Tl"], "positions_angstrom": [[-2.716, 5.429, 5.525], [-10.053, 5.429, 5.525], [-1.208, 7.215, 5.5], [-8.545, 7.215, 5.5], [-5.595, 2.074, 5.972], [-12.932, 2.074, 5.972], [-5.034, 4.941, 5.963], [-12.371, 4.941, 5.963], [-2.824, 3.063, 5.966], [-10.161, 3.063, 5.966], [-2.591, 0.247, 6.527], [-9.928, 0.247, 6.527], [-7.85, 4.726, 6.533], [-15.187, 4.726, 6.533], [-0.731, 2.037, 6.469], [-8.068, 2.037, 6.469], [-6.381, 6.849, 6.421], [-13.719, 6.849, 6.421], [-4.485, 3.353, 7.716], [-11.822, 3.353, 7.716], [-2.925, 5.198, 7.933], [-10.262, 5.198, 7.933], [-7.305, 0.107, 8.315], [-14.642, 0.107, 8.315], [-6.812, 2.895, 8.343], [-14.149, 2.895, 8.343], [-4.584, 0.98, 8.31], [-11.921, 0.98, 8.31], [-2.254, 2.586, 8.727], [-9.591, 2.586, 8.727], [-5.613, 5.437, 8.727], [-12.95, 5.437, 8.727], [-3.669, 7.206, 8.978], [-11.006, 7.206, 8.978], [-0.825, 4.793, 8.978], [-8.162, 4.793, 8.978], [-6.204, 1.358, 10.156], [-13.547, 1.363, 10.14], [-4.613, 3.228, 10.238], [-11.953, 3.226, 10.234], [-2.804, 5.313, 10.771], [-10.133, 5.3, 10.765], [-1.179, 0.873, 10.832], [-8.508, 0.861, 10.831], [-7.466, 6.228, 10.752], [-14.8, 6.236, 10.73], [-7.369, 3.405, 11.07], [-14.713, 3.417, 11.065], [-3.94, 0.529, 10.959], [-11.274, 0.54, 10.96], [-5.293, 5.285, 11.365], [-12.625, 5.291, 11.342], [-2.498, 2.865, 11.351], [-9.844, 2.836, 11.356], [-1.627, 6.571, 12.696], [-8.965, 6.574, 12.724], [-6.071, 1.178, 12.708], [-13.425, 1.193, 12.659], [-4.614, 3.553, 13.116], [-11.973, 3.55, 13.101], [-4.008, 6.354, 13.208], [-11.333, 6.32, 13.183], [-1.878, 4.24, 13.28], [-9.212, 4.219, 13.262], [-6.762, 5.624, 13.431], [-14.099, 5.663, 13.394], [-1.334, 1.476, 13.648], [-8.713, 1.454, 13.637], [-7.017, 3.238, 13.504], [-14.349, 3.286, 13.493], [-3.684, 1.348, 13.226], [-11.085, 1.296, 13.259], [-12.089, 10.836, 15.706], [-11.526, 7.19, 15.937], [-14.081, 5.009, 16.12], [-14.653, 8.576, 15.762], [-17.237, 6.49, 15.78], [-19.839, 4.483, 15.769], [-18.068, 10.17, 15.959], [-20.664, 7.882, 15.765], [-8.491, 5.798, 15.882], [-8.958, 9.455, 16.243], [-9.025, 11.326, 18.924], [-8.457, 7.581, 18.928], [-11.056, 5.418, 18.83], [-11.615, 9.11, 18.784], [-14.2, 6.932, 18.929], [-16.775, 4.752, 18.866], [-14.816, 10.465, 18.837], [-17.388, 8.346, 18.824], [-19.918, 6.2, 18.776], [-20.574, 9.814, 18.778], [-11.226, 11.1, 21.687], [-10.629, 7.48, 21.687], [-13.205, 5.308, 21.687], [-13.803, 8.928, 21.687], [-16.379, 6.756, 21.687], [-18.956, 4.584, 21.687], [-16.977, 10.376, 21.687], [-19.553, 8.204, 21.687], [-7.455, 6.032, 21.687], [-8.052, 9.652, 21.687], [-9.309, 11.341, 24.445], [-8.712, 7.722, 24.445], [-11.288, 5.55, 24.445], [-11.886, 9.169, 24.445], [-14.462, 6.998, 24.445], [-17.039, 4.826, 24.445], [-15.06, 10.617, 24.445], [-17.636, 8.446, 24.445], [-20.213, 6.274, 24.445], [-20.81, 9.893, 24.445]]}, "structure_relaxed_by_DFT": {"cell_angstrom": [[-1.195, 7.239, 0.0], [-14.675, 0.0, 0.0], [0.0, 0.0, 29.945]], "elements": ["Si", "Si", "Pd", "Pd", "Pd", "Pd", "Pd", "Pd", "Pd", "Pd", "Pd", "Pd", "Pd", "Pd", "Si", "Si", "Si", "Si", "Si", "Si", "Pd", "Pd", "Pd", "Pd", "Pd", "Pd", "Pd", "Pd", "Pd", "Pd", "Pd", "Pd", "Si", "Si", "Si", "Si", "Si", "Si", "Pd", "Pd", "Pd", "Pd", "Pd", "Pd", "Pd", "Pd", "Pd", "Pd", "Pd", "Pd", "Si", "Si", "Si", "Si", "Si", "Si", "Pd", "Pd", "Pd", "Pd", "Pd", "Pd", "Pd", "Pd", "Pd", "Pd", "Pd", "Pd", "Si", "Si", "Si", "Si", "Tl", "Tl", "Tl", "Tl", "Tl", "Tl", "Tl", "Tl", "Tl", "Tl", "Tl", "Tl", "Tl", "Tl", "Tl", "Tl", "Tl", "Tl", "Tl", "Tl", "Tl", "Tl", "Tl", "Tl", "Tl", "Tl", "Tl", "Tl", "Tl", "Tl", "Tl", "Tl", "Tl", "Tl", "Tl", "Tl", "Tl", "Tl", "Tl", "Tl"], "positions_angstrom": [[-2.716, 5.429, 5.525], [-10.053, 5.429, 5.525], [-1.208, 7.215, 5.5], [-8.545, 7.215, 5.5], [-5.595, 2.074, 5.972], [-12.932, 2.074, 5.972], [-5.034, 4.941, 5.963], [-12.371, 4.941, 5.963], [-2.824, 3.063, 5.966], [-10.161, 3.063, 5.966], [-2.591, 0.247, 6.527], [-9.928, 0.247, 6.527], [-7.85, 4.726, 6.533], [-15.187, 4.726, 6.533], [-0.731, 2.037, 6.469], [-8.068, 2.037, 6.469], [-6.381, 6.849, 6.421], [-13.719, 6.849, 6.421], [-4.485, 3.353, 7.716], [-11.822, 3.353, 7.716], [-2.925, 5.198, 7.933], [-10.262, 5.198, 7.933], [-7.305, 0.107, 8.315], [-14.642, 0.107, 8.315], [-6.812, 2.895, 8.343], [-14.149, 2.895, 8.343], [-4.584, 0.98, 8.31], [-11.921, 0.98, 8.31], [-2.254, 2.586, 8.727], [-9.591, 2.586, 8.727], [-5.613, 5.437, 8.727], [-12.95, 5.437, 8.727], [-3.669, 7.206, 8.978], [-11.006, 7.206, 8.978], [-0.825, 4.793, 8.978], [-8.162, 4.793, 8.978], [-6.198, 1.349, 10.15], [-13.538, 1.353, 10.138], [-4.594, 3.22, 10.226], [-11.923, 3.212, 10.203], [-2.919, 5.437, 10.789], [-10.187, 5.362, 10.77], [-1.173, 0.945, 10.843], [-8.504, 0.906, 10.823], [-7.501, 6.228, 10.746], [-14.847, 6.234, 10.718], [-7.315, 3.424, 11.071], [-14.605, 3.442, 11.076], [-3.932, 0.435, 10.921], [-11.269, 0.47, 10.939], [-5.35, 5.257, 11.38], [-12.658, 5.263, 11.321], [-2.4, 3.003, 11.142], [-9.801, 2.891, 11.25], [-1.655, 6.563, 12.692], [-8.982, 6.572, 12.707], [-6.051, 1.189, 12.665], [-13.418, 1.178, 12.62], [-4.672, 3.612, 13.091], [-12.009, 3.561, 13.048], [-4.069, 6.391, 13.255], [-11.376, 6.317, 13.187], [-1.901, 4.182, 13.161], [-9.221, 4.175, 13.17], [-6.808, 5.608, 13.409], [-14.136, 5.613, 13.327], [-1.263, 1.42, 13.746], [-8.696, 1.405, 13.654], [-7.029, 3.217, 13.544], [-14.366, 3.249, 13.541], [-3.544, 1.512, 13.017], [-11.05, 1.344, 13.181], [-12.012, 10.986, 15.615], [-11.444, 7.329, 15.932], [-13.929, 5.121, 16.07], [-14.536, 8.731, 15.834], [-17.002, 6.5, 15.741], [-19.742, 4.645, 15.732], [-18.08, 10.222, 15.932], [-20.618, 7.968, 15.526], [-8.454, 5.938, 15.82], [-8.858, 9.598, 16.232], [-9.069, 11.395, 18.831], [-8.508, 7.608, 18.759], [-11.112, 5.438, 18.671], [-11.658, 9.19, 18.58], [-14.257, 7.004, 18.806], [-16.84, 4.782, 18.749], [-14.92, 10.528, 18.713], [-17.429, 8.358, 18.718], [-19.951, 6.249, 18.614], [-20.629, 9.82, 18.616], [-11.242, 11.072, 21.447], [-10.645, 7.452, 21.447], [-13.222, 5.281, 21.447], [-13.819, 8.9, 21.447], [-16.395, 6.728, 21.447], [-18.972, 4.557, 21.447], [-16.993, 10.348, 21.447], [-19.569, 8.176, 21.447], [-7.471, 6.005, 21.447], [-8.068, 9.624, 21.447], [-9.326, 11.313, 24.205], [-8.728, 7.694, 24.205], [-11.305, 5.522, 24.205], [-11.902, 9.142, 24.205], [-14.479, 6.97, 24.205], [-17.055, 4.798, 24.205], [-15.076, 10.59, 24.205], [-17.652, 8.418, 24.205], [-20.229, 6.246, 24.205], [-20.826, 9.866, 24.205]]}, "work_of_adhesion_is_capped": "The calculated work to part is larger than the metal's own work of cohesion, so the work of adhesion is the latter. The work to part is the interface's, and a margin of under about 0.1 J/m² doesn't settle which would break first.", "notes_on_the_results": {"warnings": ["The ceramic's top, from which the height is taken, is at its highest Pd, and 0.25 Å above the bare face's. Of the atoms in its outer 1 Å, 5 of 12 Pd have risen by 0.12 to 0.36 Å and 2 of 6 Si have sunk by 0.16 to 0.33 Å. The rest have kept their heights within 0.1 Å."]}, "run_times": ["search of a film's placings with PET-MAD (112 atoms): 70 s on 16 vCPUs (AMD EPYC).", "r²SCAN+rVV10 relaxation of a slab, 5 runs (40 to 112 atoms): 63 to 366 s each on 16 vCPUs (AMD EPYC)."]}